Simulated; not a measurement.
{"material": "amorphous Al₅₉Ba₁₉Sr₁₅Ca₇ oxynitride with 29% N", "family": "silicate glasses and oxynitrides", "design": {"base": "Al", "second": "Ba", "second_percent": 19, "third": "Sr", "third_percent": 15, "fourth": "Ca", "fourth_percent": 7, "nitrogen": 29}, "nominal_atomic_percent": {"Al": 27.69, "Ba": 8.92, "Ca": 3.28, "N": 15.39, "O": 37.68, "Sr": 7.04}, "method": "The learned potential PET-MAD-S 1.6 cooled 6 melts of about 98 atoms (starting temperature 3900 to 4300 K) at 85 to 95 K/ps, with its pressure corrected to DFT's, to 45% of their starting temperature, and then to 300 K in a few ps. r²SCAN+rVV10 then relaxed each glass's atoms and volume at 0 K. Springs kept the hot anions from pairing. So fast a quench leaves more disorder than a real glass has, and the composition may really crystallise or unmix. VASP then calculated the cells in r²SCAN+rVV10 at one k-point, without spin. A cell counts as relaxed if no force is over 0.15 eV/Å. A learned potential proposes how the ions follow a strain or a field, and directions in which it slides are pinned. That can leave one cell's modulus a fifth too high. The moduli are Voigt's averages, an upper bound. Neighbours are counted within 1.32 times the cation's usual distance to its three nearest anions, and their means are over the cations. The mean bond length averages each kind of bond's median. The formation energy is from the elements' crystals and molecules, whose runs had their own cutoff and k-meshes, with no correction. The electrons' responses are plain r²SCAN's. The spectrum is of independent electrons on a finer mesh, with the empty bands raised by HSE06's shift. Tauc's line is fitted where α is 30,000 to 200,000 per cm, and no gap is given where it ends well below the cells' lowest transitions. The index is at 633 nm, from ε∞ in a finite field, with that spectrum's dispersion.", "check_against_measurements": {"summary": "Against measurements on dense films and bulk glasses of oxides and oxynitrides, this method's mean error, and its root-mean-square error in a change, were: density 1% low and 5% (45 cases); Young's modulus 18% low and 21% (29 cases); index 1% high and 3% (34 cases); dielectric constant κ 3% low and 37% (76 cases); Tauc gap 13% low and 23% (31 cases, and 1 with no value). Over amorphous materials of all sorts, they were 1% high and 2% for 50 bond lengths, and 1% high and 13% for 53 coordination numbers. No formation energy or thermal conductivity was compared.", "properties": {"density": {"bar": "met", "least_change_taken_as_resolved": "12%"}, "Young's modulus": {"bar": "missed, with an error in a change of 21% (23% among films), against a bar of 11% and 64% for predicting no change", "least_change_taken_as_resolved": "26%"}, "refractive index": {"bar": "missed, with an error in a change of 4.1% among films, against a bar of 3.5% and 19% for predicting no change", "least_change_taken_as_resolved": "7%"}, "dielectric constant κ": {"bar": "missed, with an error in a change of 37% (45% among films), against a bar of 15% and 90% for predicting no change", "least_change_taken_as_resolved": "45%"}, "Tauc gap": {"bar": "missed, with an error in a change of 23%, against a bar of 9% and 39% for predicting no change", "least_change_taken_as_resolved": "26%"}, "mean bond length": {"bar": "missed, with an error in a change of 2.7% among films, against a bar of 2% and 22% for predicting no change", "least_change_taken_as_resolved": "4%"}, "mean coordination number": {"bar": "missed, with an error in a change of 13% (15% among films), against a bar of 10% and 69% for predicting no change", "least_change_taken_as_resolved": "17%"}}}, "density_g_per_cm3": {"mean": 3.99, "standard_error": 0.027, "cells": 6}, "youngs_modulus_gpa": {"mean": 93.881, "standard_error": 2.869, "cells": 6}, "refractive_index": {"mean": 1.884, "standard_error": 0.005, "cells": 4}, "static_dielectric_constant": {"mean": 12.32, "standard_error": 0.488, "cells": 4}, "tauc_gap_ev": {"mean": 3.781, "standard_error": 0.193, "cells": 4}, "mean_coordination": {"mean": 4.971, "standard_error": 0.052, "cells": 6}, "mean_bond_length_angstrom": {"mean": 2.267, "standard_error": 0.013, "cells": 6}, "formation_energy_ev_per_atom": {"mean": -2.6, "standard_error": 0.01, "cells": 6}, "reuss_lower_bound_on_youngs_modulus_gpa": 87.797, "neighbours": {"Al": {"N": {"number": 1.613, "median_distance_angstrom": 1.868}, "O": {"number": 2.393, "median_distance_angstrom": 1.79}}, "Ba": {"N": {"number": 1.679, "median_distance_angstrom": 3.052}, "O": {"number": 5.075, "median_distance_angstrom": 2.739}}, "Ca": {"N": {"number": 1.105, "median_distance_angstrom": 2.486}, "O": {"number": 4.421, "median_distance_angstrom": 2.361}}, "N": {"Al": {"number": 2.89, "median_distance_angstrom": 1.868}, "Ba": {"number": 0.978, "median_distance_angstrom": 3.052}, "Ca": {"number": 0.231, "median_distance_angstrom": 2.486}, "Sr": {"number": 0.582, "median_distance_angstrom": 2.715}}, "O": {"Al": {"number": 1.757, "median_distance_angstrom": 1.79}, "Ba": {"number": 1.212, "median_distance_angstrom": 2.739}, "Ca": {"number": 0.378, "median_distance_angstrom": 2.361}, "Sr": {"number": 0.937, "median_distance_angstrom": 2.546}}, "Sr": {"N": {"number": 1.262, "median_distance_angstrom": 2.715}, "O": {"number": 4.952, "median_distance_angstrom": 2.546}}}, "spectrum": {"note": "Near and below the gap it includes the defect states that so fast a quench leaves.", "photon_energy_ev": [2.8, 3.3, 3.8, 4.3, 4.8, 5.3, 5.8, 6.3, 6.8], "epsilon_2": [0.003, 0.018, 0.138, 0.244, 0.427, 0.757, 1.251, 1.751, 2.318]}, "notes_on_the_results": {"remarks": ["HSE06's highest filled and lowest empty levels at Γ, which may be a defect's, lie 3.03, 3.42, 3.36, 2.72 eV apart in the cells. It puts the six levels on each side of the gap 0.86 eV further apart, on average, than r²SCAN does.", "Tauc's line is fitted to the cells' mean r²SCAN spectrum of independent electrons, raised by that much, where α is 30,000 to 200,000 cm⁻¹. α first reaches 10,000 cm⁻¹ at 3.70 eV and 100,000 cm⁻¹ at 5.40 eV.", "The cells' own indices are 1.888, 1.877, 1.873, 1.897, and those cells' mean density is 4.014 g/cm³."]}, "run_times": ["melt and quench on the learned potential PET-MAD-S 1.6 (with VASP's single points, to correct its pressure), 6 runs (96 to 102 atoms): 7,490 to 10,881 s each on 4 vCPUs (AMD EPYC).", "r²SCAN+rVV10 relaxation in VASP, 6 runs (96 to 102 atoms): 271 to 1,479 s each on 16 vCPUs (AMD EPYC, Intel Xeon).", "r²SCAN response to a field in VASP, 4 runs (98 to 102 atoms): 1,295 to 2,356 s each on 16 vCPUs (AMD EPYC, Intel Xeon).", "r²SCAN+rVV10 force constants in VASP, 4 runs (98 to 102 atoms): 631 to 1,207 s each on 16 vCPUs (AMD EPYC, Intel Xeon).", "r²SCAN+rVV10 elastic constants in VASP, 6 runs (96 to 102 atoms): 733 to 1,125 s each on 16 vCPUs (AMD EPYC, Intel Xeon).", "HSE06 levels in VASP, 4 runs (98 to 102 atoms): 225 to 269 s each on 16 vCPUs (AMD EPYC, Intel Xeon).", "r²SCAN optical spectrum in VASP, 4 runs (98 to 102 atoms): 482 to 1,055 s each on 16 vCPUs (AMD EPYC, Intel Xeon)."]}